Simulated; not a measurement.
{"formula": "SrRh2SnSb", "space_group": "P4/nmm", "property": "optical response and colour of a metal", "method": {"name": "r²SCAN", "program": "dft", "known_error": "In our tests on 21 metals, its reflectance near 633 nm missed the measured one by 4 percentage points in the median, but by 19 to 28 in copper, TiN and AuAl₂, and in an earlier test by 38 in VN."}, "notes": ["The spectrum is that of independent particles, without local fields or spin–orbit coupling. The free electrons' damping isn't calculated, but taken as 0.1 eV. The transitions between bands are smeared by 0.1 eV, and their lifetimes, which would smooth peaks and dips, are left out.", "A reflectance is a flat surface's at normal incidence, and the colour is that of its mirror reflection in daylight. They and ε are means over polarisations. The film is free-standing and has that mean ε, and the sunlight is AM1.5G. The sphere is far smaller than the wavelength, and a value for a range is a mean over photon energy.", "The lowest plasmon is taken as the first energy at which ε₁ rises through zero with an ε₂ under 2, or under 5 if that zero is sharp. The strongest peak of energy loss can lie far higher. Over 8 eV ε₁ often grazes zero, so the plasmon can be many eV wide, and another zero could have counted. Its energy hasn't been tested against measurement."], "values": {"unscreened_plasma_energy_of_free_electrons_eV": 3.89, "least_unscreened_plasma_energy_over_polarisations_eV": 2.73, "polarisation_of_plasmon_and_onset": "across c", "lowest_plasmon_eV": 13.92, "interband_onset_eV": null, "reflectance_percent": {"450 nm": 44, "550 nm": 50, "633 nm": 56, "650 nm": 58}, "permittivity_at_633_nm": {"ε1": -5.3, "ε2": 11}, "interband_ε2": {"0.5 eV": 41, "0.75 eV": 41, "1 eV": 39, "1.25 eV": 27, "1.5 eV": 21, "2 eV": 11, "3 eV": 7.4, "5 eV": 6.9}, "plasmonic_quality_−ε1/ε2_at_633_nm": 0.46, "colour_CIELAB": {"L*": 76, "a*": 2, "b*": 7, "C*": 7}, "sunlight_absorbed_by_an_opaque_piece_percent": 41, "daylight_through_a_10_nm_film_percent": 38, "width_of_hyperbolic_range_eV": 0.0, "absorption_of_a_small_sphere_in_water_um2_per_um3": {"400 to 700 nm": 27, "700 to 1350 nm": 5.8}, "mean_interband_ε2_from_800_to_2500_nm": 34}, "structure": {"origin_choice": 2, "cell": {"a": 4.612, "c": 10.463}, "sites": [["Sr", "2c", 0.25, 0.25, 0.2479], ["Rh", "2a", 0.75, 0.25, 0], ["Rh", "2c", 0.25, 0.25, 0.6202], ["Sn", "2c", 0.25, 0.25, 0.8746], ["Sb", "2b", 0.75, 0.25, 0.5]], "relaxed_in": "r²SCAN", "starting_structure": "a calculated one from the Open Quantum Materials Database"}, "ground_state": {"method": "r²SCAN", "program": "dft", "energy_above_hull_meV_per_atom": 39, "magnetic_order": "none"}, "notes_on_the_results": {"notes": ["The free electrons' plasma energy is 3.89 eV (4.4 across c and 2.7 along c). The plasmon is given for light polarised across c, where the crystal conducts best. That polarisation's ε₁ first rises through zero at 3.71 eV, but with an ε₂ of 5.0 that is too damped to count as a plasmon. With such a loss a zero counts only if its width is under a fifth of its energy, and this one's width is 1.77 eV. The lowest zero that is sharp, or has little loss, is the plasmon at 13.92 eV.", "Up to 8 eV, the mean ε₂ of the transitions between bands has a local peak of 7.8 at 5.4 eV. For light polarised across c, the ε₂ of the transitions between bands is already over 1 at 0.3 eV, the lowest energy that is looked at, so no onset is given. A clear window, in which it stays under 1 just above the plasmon, is looked for only where the plasmon lies under 5 eV.", "At 633 nm, by axis, ε is −3.9 + 11i across c and −8.2 + 12i along c. Depending on the polarisation, it reflects 52% across c and 63% along c, a contrast of 10 points by the unrounded values.", "Between 0.5 and 5 eV, a small sphere of it in water absorbs with its most prominent peak at 3.56 eV, where its cross-section for each volume is 50 μm² per μm³ and ε is −0.70 + 5.6i for the polarisation that absorbs most. The sphere's plasmon needs ε₁ near −3.5 and a small ε₂.", "From 5.95 eV to 7.35 eV, ε₁ is negative for one polarisation and positive for another, and that is the widest of several such stretches. But to count as hyperbolic it has to be larger in size than ε₂ in both, and no such range is 0.05 eV wide. Within that stretch it comes nearest at 6.76 eV, where ε is −0.64 + 5.4i across c and 1.3 + 4.9i along c.", "The remaining notes are on the crystal's structure and ground state.", "The crystal lies 39 meV per atom above another structure of this formula, one from OQMD in space group P4/nmm too but with its atoms arranged differently."]}, "run_times": {"this_property": ["r²SCAN single point with independent-particle optics (10 atoms, 294 k-points, 147-point k-mesh for the optics, 169 bands, k·p interpolation between the k-points): 3.3 min on 4 vCPUs (Intel Xeon)."]}}